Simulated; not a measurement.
{"formula": "Sc4Ni2PdAu", "space_group": "R-3m", "property": "orbital make-up of the electronic states", "method": {"name": "r²SCAN, with Löwdin's projections of the states", "program": "our DFT code", "known_error": "In our tests on 61 crystals, our DFT code and VASP agreed within 0.05 eV on a centre and 1 point on a share nine times in ten, but another choice of orbitals often changes a share by 10 to 60% of itself, and typically moves a centre by 0.1 eV, or by 0.3 for an early metal's d and 0.7 for a metal's p."}, "notes": ["Our DFT code projects the states on free atoms' orbitals, made orthogonal by Löwdin's method, and our own script averages over energy, so counts and shares are approximate.", "A shell's centre is the mean energy of the middle 80% of its filled states, over all its element's atoms, and its marks are the means around their 10% and 90% points. Its count includes its share of the bonds, so a formally empty shell has one too.", "Energies are from the Fermi level, and states are counted down to −12 eV, or −17 for Sc 3d. A shell may have gaps between its marks, so its centre is a mean and needn't be a level. Weight in a distant band can pull a mark far out, and the centre too.", "Densities of states are of both spins, and are converged to about 5%, except beside narrow peaks and in dips. Those at the Fermi level are averaged over about 0.1 eV, so beside a steep edge they take in its tail.", "The rest of the states lies in shells that aren't named, such as most elements' outer s, or in no orbital, as between the atoms. Most metals' empty p shells aren't projected on, so their neighbours' counts and shares take in part of that weight.", "The d shell of Sc is wide enough to take in part of the neighbours' states, so its weight in the filled states and at the Fermi level can be too high.", "These states are calculated without spin–orbit coupling, which would split Au 5d."], "caution": "The crystal's structure or ground state is in some doubt; see the notes after the results.", "structure": {"cell": {"a": 4.6, "c": 22.563}, "sites": [["Sc", "6c", 0, 0, 0.1231], ["Sc", "6c", 0, 0, 0.3734], ["Ni", "6c", 0, 0, 0.252], ["Pd", "3a", 0, 0, 0], ["Au", "3b", 0, 0, 0.5]], "relaxed_in": "r²SCAN", "starting_structure": "a calculated one from the Alexandria database"}, "values": {"filled_shells": {"Sc 3d": {"electrons_per_atom": 1.9, "centre_eV": -2.25, "lower_mark_eV": -5.0, "upper_mark_eV": -0.3}, "Ni 3d": {"electrons_per_atom": 8.9, "centre_eV": -1.89, "lower_mark_eV": -2.5, "upper_mark_eV": -1.2}, "Pd 4d": {"electrons_per_atom": 9.3, "centre_eV": -3.95, "lower_mark_eV": -4.4, "upper_mark_eV": -2.7}, "Au 5d": {"electrons_per_atom": 9.5, "centre_eV": -5.61, "lower_mark_eV": -5.9, "upper_mark_eV": -4.8}}, "states_at_the_fermi_level_per_eV_per_atom": 0.62, "mean_states_per_eV_per_atom_in_ranges_from_the_fermi_level": {"−1.5 to 0 eV": 0.61, "−0.3 to 0 eV": 0.62, "0 to 0.3 eV": 0.7, "0 to 1.5 eV": 1.01}, "shares_at_the_fermi_level_percent": {"Sc 3d": 47, "Ni 3d": 17, "Pd 4d": 4, "Au 5d": 2, "the rest": 30}, "states_at_the_fermi_level_per_eV_per_atom_of_its_element": {"Sc 3d": 0.59, "Ni 3d": 0.43, "Pd 4d": 0.18, "Au 5d": 0.09}}, "ground_state": {"method": "r²SCAN", "program": "our DFT code", "energy_above_hull_meV_per_atom": 34, "magnetic_order": "antiferromagnetic", "kind_of_order_is_decided_in_this_method": false}, "notes_on_the_results": {"notes": ["Within 1.5 eV of the Fermi level the density of states, per eV and atom and averaged over about 0.1 eV, is highest (1.95) at +1.05 eV. It stays above half of that from +0.68 to +1.23 eV. Within 1.5 eV of the Fermi level it is lowest (0.45) at −1.05 eV.", "The remaining notes are on the crystal's structure and ground state.", "The magnetic order is undecided, since the lowest states are too close to rank with confidence. Only some starts reach its moments, and DFT often gives such a metal moments that the real one lacks, so this one's may not be real."]}, "run_times": {"this_property": ["Our DFT code, r²SCAN single point with density of states (8 atoms, 9×9×9 k-mesh, 17×17×17 k-mesh for the density of states, spin-polarised): 2.4 min on 16 vCPUs (AMD EPYC)."]}}